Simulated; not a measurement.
{"step": "SiH4* → SiH3* + H*", "covered_by": "Si*, 6 in the cell, or 5.4 a nm²", "face": "Mo(321)", "about": "Part of a network of reactions for the thermal atomic layer deposition of Mo on itself. The slab was cut from the crystal at rev-vdW-DF2's lattice (a = 3.149 Å), and is 8.2 Å thick, with its lowest 45% of atoms held. It has narrow (110) terraces, between close-packed steps. In rev-vdW-DF2's tests of this slab with Cl, CO and an adatom, a finer k-mesh than the energies' moved an energy of adsorption by up to 0.02 eV (0.9%), a wider cell (where the site was the same) by 0.010 eV (0.5%), and more held layers by 0.007 eV (0.4%), where the percentages are of those energies' mean size.", "method": "Plane-wave PAW DFT in our DFT code. rev-vdW-DF2 made the structures and vibrations, from starts that learned potentials proposed, and r²SCAN+rVV10, optB88-vdW and RPBE are single points on those structures. optB88-vdW is close kin to rev-vdW-DF2, so their agreement shows little. RPBE has no dispersion, so it binds large fragments too weakly, to the slab and to each other. A star marks what is adsorbed. Energies are electronic, with no zero-point energy unless they say so. PET-MAD ran with D3 dispersion. The slab is Mo66, with its lowest 30 atoms held, in a cell of 1.11 nm² by 25 Å, with a dipole correction. Its k-mesh is 2×2 shifted for structures and 3×3 for energies, which are extrapolated from a Gaussian smearing of 0.2 eV. Each energy had a search for lower electronic states. rev-vdW-DF2's also tested for a magnet, and the other methods have spin only where it found one. In a bond or a structure the slab's atoms are marked (s) and the layer's (l), and z is from the slab's highest atom under the layer alone. Atoms count as bonded within 1.22 times the sum of their covalent radii plus 0.1 Å, and hollows of different stacking aren't told apart. Wavenumbers are with the slab held still, so by the reduced mass the stretch of a bond to one of its atoms is too low, by up to about half where that atom is much the lighter. The layer is held still too, so the stretch of a heavy atom's bond to one of its light atoms can be several times too low. The layer serves as the surface. Its atoms stay near their places in the lowest arrangement found in which all touch the slab, and none of the slab's moves by over about 1.8 Å. Each energy is taken against that layer alone. Whatever the equation names is added to the whole layer. Whether such a layer would form, or last at a process's temperature, isn't tested here. Each reactant and product is at its lowest found, in a cell of its own with the whole layer.", "the_layer_alone_in_rev-vdW-DF2": {"copies_by_their_bonds": {"Si to 6 Mo": 6}, "contacts_of_bonding_length_between_copies": {"Si–Si": 6}}, "search": "The learned potential PET-MAD began 18 scans and 40 guesses with the bonds half made, and refined the lowest. DFT tried 3 of its lowest paths, and a lower one may exist. Moves between sites are taken to be faster than the step.", "known_errors": ["Against 15 barriers of small molecules on Ru, Rh, Ir and NiAl, derived from measurements (three are those of functionals that match molecular beams, one of them RPBE), the mean absolute error was 0.41 eV (46% of the mean size) in rev-vdW-DF2, 0.50 (55%) in r²SCAN+rVV10, 0.35 (39%) in optB88-vdW and 0.16 (18%) in RPBE. On average rev-vdW-DF2 put the 7 from the gas 0.56 eV (77%) too low, the 5 splittings on the surface 0.29 eV (31%) too low and the 3 recombinations 0.28 eV (22%) too high. In rev-vdW-DF2, 29 differences between them of over 0.2 eV (0.87 on average) were 58% off, and 86% had the right sign. So rev-vdW-DF2 missed our pass mark (0.2 eV and 25%, with differences under 50% off and 85% right in sign). RPBE met it. Trends between faces are barely tested. No measured case had a halogen, a precursor or a large ligand, or was on Mo or a silicide.", "That check is of clean faces. Among spectators only two values were checked, water's binding among O on Ru and CO's barrier to burning among O on Rh (with 0.44 of a layer, against the measured 0.5), and the mean absolute error was 0.18 eV (20% of the mean size) in rev-vdW-DF2, 0.33 (37%) in r²SCAN+rVV10, 0.18 (21%) in optB88-vdW and 0.27 (30%) in RPBE. These are too few for a pass.", "A lower arrangement may exist. A fragment that is no step's reactant has seldom had such a start.", "Of 161 random states and tops on covered faces, a search twice as long from another seed found one lower by over 0.1 eV for 29 (18%), by 1.12 eV at most, and only a higher one for 25. It found one for 1 of the 2 that had none.", "In 14 random cases with no spin in the narrower cells, VASP's r²SCAN+rVV10 gave the saddles' heights over their two ends within 0.008 eV of this program's on average (1.0% of their mean size), and 0.04 eV at worst."], "outcome": "The top is a saddle that was converged on DFT's forces, with a negative curvature along its mode. DFT relaxations from its two sides gave the structures before and after it. Those could stop at 0.05 eV/Å, so either may be a shelf and no true minimum.", "top_above_the_reactants_eV": {"covered": {"rev-vdW-DF2": 0.0, "r²SCAN+rVV10": 0.01, "optB88-vdW": 0.01, "RPBE": 0.01, "range": "0.01 eV, of values near zero (0.01 eV without RPBE)"}}, "top_above_the_free_molecule_eV": {"covered": {"rev-vdW-DF2": -1.57, "r²SCAN+rVV10": -1.76, "optB88-vdW": -1.44, "RPBE": -0.91, "range": "0.85 eV, 60% of their mean size (0.32 eV without RPBE)", "signs": "agree"}}, "top_above_the_products_eV": {"covered": {"rev-vdW-DF2": 0.98, "r²SCAN+rVV10": 1.1, "optB88-vdW": 0.88, "RPBE": 0.88, "range": "0.22 eV, 23% of their mean size (0.22 eV without RPBE)"}}, "reaction_energy_eV": {"covered": {"rev-vdW-DF2": -0.98, "r²SCAN+rVV10": -1.09, "optB88-vdW": -0.88, "RPBE": -0.87, "range": "0.22 eV, 23% of their mean size (0.21 eV without RPBE)", "signs": "agree"}}, "rates": {"about": "By transition-state theory, at kT/h over the highest in free energy of the top and the two sides, with no tunnelling, diffusion or count of equivalent paths. Where two fragments meet, a constant is per site, and is to be multiplied by both coverages. The adsorbate's atoms vibrate harmonically on a rigid slab, with imaginary modes and those under 50 cm⁻¹ raised to that, which understates the entropy of what is loosely bound. They leave out the layer's own vibrations and the entropy of its arrangements.", "°C": [200, 300, 400], "forward": {"rev-vdW-DF2_zero_point_change_to_the_top_eV": -0.03, "rev-vdW-DF2_prefactor_over_the_top_at_300_°C_per_s": "4.5e+12", "log10_rate_constant_per_s": {"rev-vdW-DF2": [12.9, 12.9, 12.9], "r²SCAN+rVV10": [12.9, 12.9, 12.9], "optB88-vdW": [12.9, 12.9, 12.9], "RPBE": [12.8, 12.8, 12.8], "range": [0.1, 0.1, 0.1], "range_without_RPBE": [0.0, 0.0, 0.0]}}, "backward": {"rev-vdW-DF2_zero_point_change_to_the_top_eV": -0.02, "rev-vdW-DF2_prefactor_over_the_top_at_300_°C_per_s": "1.7e+13", "log10_rate_constant_per_s": {"rev-vdW-DF2": [2.9, 4.8, 6.1], "r²SCAN+rVV10": [1.7, 3.8, 5.2], "optB88-vdW": [4.0, 5.7, 6.8], "RPBE": [4.0, 5.7, 6.8], "range": [2.3, 1.9, 1.6], "range_without_RPBE": [2.3, 1.9, 1.6]}}, "from_the_gas": {"about": "Of an ideal gas that is trapped at every collision, and then either leaves or takes this step, on 15 sites a nm².", "collisions_per_site_and_s_at_10_Pa": [14000.0, 13000.0, 12000.0], "log10_chance_per_collision": {"rev-vdW-DF2": [0.0, 0.0, 0.0], "r²SCAN+rVV10": [0.0, 0.0, 0.0], "optB88-vdW": [0.0, 0.0, 0.0], "RPBE": [0.0, 0.0, 0.0], "range": [0.0, 0.0, 0.0], "range_without_RPBE": [0.0, 0.0, 0.0]}}}, "in_rev-vdW-DF2": {"apart": {"SiH4*": "Si to 2 Mo; H to 1 Mo (×2)", "H*": "H to 3 Mo", "SiH3*": "Si to 3 Mo; H to 1 Mo (×2)"}, "along_the_path": {"before": {"eV_against_the_top_on_the_structures_mesh": 0.0, "parting_Si1–H2_Å": 1.75, "bonded": "Si to 2 Mo; H to 1 Mo (×2)"}, "top": {"eV_against_the_top_on_the_structures_mesh": 0.0, "parting_Si1–H2_Å": 1.87, "bonded": "Si to 2 Mo; H to 1 Mo (×2)"}, "after": {"eV_against_the_top_on_the_structures_mesh": -0.39, "parting_Si1–H2_Å": 3.07, "bonded": "Si to 2 Mo; H to 3 Mo; H to 1 Mo"}}, "at_the_top": {"bonds_to_the_slab_Å": {"Si1–Mo(s)": [2.54, 2.68], "H2–Mo(s)": [1.81], "H4–Mo(s)": [1.88]}, "own_bonds_Å": {"Si1–H2": 1.87, "Si1–H3": 1.5, "Si1–H4": 1.67, "Si1–H5": 1.49}, "bader_charge_e": -0.44, "bader_charges_e": {"Si1": 1.83, "H2": -0.4, "H3": -0.65, "H4": -0.56, "H5": -0.65}, "work_function_eV": {"the_layer_alone": 4.76, "with_it": 4.81}, "wavenumbers_cm-1": "159i 109 258 338 381 466 554 684 727 919 1258 1365 1552 2113 2137", "structure_Å": "Si1 0.00 0.00 2.17; H2 -1.23 1.33 1.70; H3 0.56 0.76 3.34; H4 1.30 -1.01 1.89; H5 -0.95 -1.01 2.73; Mo(s) -0.44 1.35 0.06; Mo(s) 1.62 -0.52 0.10"}}, "notes": ["The clean face's top is no saddle."], "doubts": ["Some of these results are doubtful; see the notes after them."], "notes_on_the_results": {"doubts": ["In rev-vdW-DF2 1 of 2 starts of SiH4* didn't stay as they were. The lowest of those became SiH3* + H*, 0.39 eV below the given state, which may be short-lived.", "On PET-MAD 14 of 32 starts of SiH4* broke up, so it may split as it lands. Its state is only the lowest that stayed whole.", "In rev-vdW-DF2 1 of 2 starts of SiH3* didn't stay as they were. The lowest of those became SiH2* + H*, 0.22 eV below the given state, which may be short-lived."]}, "run_times": ["a search for a fragment's layers with the learned potential PET-MAD (92 atoms): 1,812 s on 16 vCPUs (AMD EPYC).", "anneals by molecular dynamics, and relaxations with a learned potential, and not DFT (72 atoms): 118 s on one shared H100.", "relaxations with a learned potential, and not DFT (72 atoms): 1 s on one shared H100.", "rev-vdW-DF2 relaxation of a slab in our DFT code, 2 runs (72 atoms): 75 to 80 s each on 16 vCPUs (AMD EPYC, Intel Xeon).", "rev-vdW-DF2 single point on a slab in our DFT code, with a search for lower electronic states, 3 runs (72 to 77 atoms): 23 to 668 s each on 16 vCPUs (AMD EPYC, Intel Xeon).", "a search for a fragment's poses with the learned potential PET-MAD (77 atoms): 224 s on 16 vCPUs (AMD EPYC).", "a search for a step's saddles with the learned potential PET-MAD (77 atoms): 731 s on 16 vCPUs (AMD EPYC).", "rev-vdW-DF2 search for a saddle and its ends in our DFT code, with the learned potential PET-MAD choosing the steps (77 atoms): 556 s on 16 vCPUs (AMD EPYC).", "r²SCAN+rVV10 single point on a slab in our DFT code, with a search for lower electronic states, 2 runs (72 to 77 atoms): 144 to 201 s each on 16 vCPUs (AMD EPYC).", "optB88-vdW single point on a slab in our DFT code, with a search for lower electronic states, 2 runs (72 to 77 atoms): 59 to 77 s each on 16 vCPUs (Intel Xeon).", "RPBE single point on a slab in our DFT code, with a search for lower electronic states, 2 runs (72 to 77 atoms): 53 to 57 s each on 16 vCPUs (AMD EPYC, Intel Xeon).", "rev-vdW-DF2 force constants of an adsorbate by finite differences in our DFT code (77 atoms): 333 s on 16 vCPUs (AMD EPYC)."]}